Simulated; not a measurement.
{"formula": "Zn2GeSiAs4", "space_group": "I-42m", "property": "band gap", "method": {"name": "HSE06, without phonons or spin–orbit coupling, but for the values that name the coupling", "program": "dft"}, "notes": ["The change that spin–orbit coupling makes to the gap is from HSE06 made self-consistent with it.", "In our tests on 16 gaps under 4 eV, HSE06 with the coupling was 0.2 eV narrower than measured on average, and it can be 1 eV narrower in an ionic crystal.", "Coordinates of k are in the reciprocal axes of the conventional cell."], "structure": {"cell": {"a": 5.563, "c": 11.353}, "sites": [["Zn", "4d", 0, 0.5, 0.25], ["Ge", "2a", 0, 0, 0], ["Si", "2b", 0, 0, 0.5], ["As", "8i", 0.2434, 0.2434, 0.3743]], "relaxed_in": "r²SCAN", "starting_structure": "a calculated one from the Alexandria database"}, "values": {"band_gap_eV": 0.45, "gap_type": "indirect", "valence_top_at": "Γ", "conduction_bottom_at": "zone-boundary point k = (0.5, 0.5, 0)", "least_direct_gap_eV": 0.56, "least_direct_gap_at": "Γ", "band_gap_with_spin_orbit_eV": 0.34, "least_direct_gap_with_spin_orbit_eV": 0.46}, "ground_state": {"method": "r²SCAN", "program": "dft", "energy_above_hull_meV_per_atom": 35, "band_gap_eV": 0.06, "magnetic_order": "none"}, "notes_on_the_results": {"on_the_method": {"known_error": "In our tests on 27 semiconductors to which it gave under 1 eV, HSE06 missed the measured gap by 0.2 eV on average."}}, "run_times": {"this_property": ["HSE06 single point with band energies, 2 runs (8 atoms, 75 k-points): 28 s (bands at 2 k-points) and 28 s (bands at 3 k-points) on 16 vCPUs (AMD EPYC).", "r²SCAN+SOC single point with band energies (8 atoms, 147 k-points, with a search for the band edges over many further k-points): 20 s on 16 vCPUs (AMD EPYC).", "HSE06+SOC single point with band energies, 2 runs (8 atoms, 75 k-points): 4.1 min (bands at 1 k-point) and 4.5 min (bands at 3 k-points) on 16 vCPUs (AMD EPYC).", "Together these used 2.6 vCPU-hours."]}}